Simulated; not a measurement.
{"formula": "TiVN2", "space_group": "P4/mmm", "property": "optical response and colour of a metal", "method": {"name": "r²SCAN", "program": "dft", "known_error": "In our tests on 21 metals, its reflectance near 633 nm missed the measured one by 4 percentage points in the median, but by 19 to 28 in copper, TiN and AuAl₂, and in an earlier test by 38 in VN."}, "notes": ["The spectrum is that of independent particles, without local fields or spin–orbit coupling. The free electrons' damping isn't calculated, but taken as 0.1 eV. The transitions between bands are smeared by 0.1 eV, and their lifetimes, which would smooth peaks and dips, are left out.", "A reflectance is a flat surface's at normal incidence, and the colour is that of its mirror reflection in daylight. They and ε are means over polarisations. The film is free-standing and has that mean ε, and the sunlight is AM1.5G. The sphere is far smaller than the wavelength, and a value for a range is a mean over photon energy.", "These are the figures of the magnetic order that is given, and can change much with that order. The plasma energy and colour can be far off if the moments are false. Its magnetic order, with its orbitals, has less symmetry than the structure, and so adds to any difference between polarisations. Domains, or warmth, would average that part out.", "The lowest plasmon is taken as the first energy at which ε₁ rises through zero with an ε₂ under 2, or under 5 if that zero is sharp. The strongest peak of energy loss can lie far higher. Over 8 eV ε₁ often grazes zero, so the plasmon can be many eV wide, and another zero could have counted. Its energy hasn't been tested against measurement.", "The remaining notes are on the crystal's structure and ground state.", "r²SCAN can give a metal moments that are too large, or that the real one lacks, and can choose the wrong order."], "caution": "The crystal's structure or ground state is in some doubt; see the notes after the results.", "values": {"unscreened_plasma_energy_of_free_electrons_eV": 3.07, "polarisation_of_plasmon_and_onset": "across c", "lowest_plasmon_eV": 12.26, "interband_onset_eV": null, "reflectance_percent": {"450 nm": 41, "550 nm": 60, "633 nm": 67, "650 nm": 68}, "permittivity_at_633_nm": {"ε1": -13, "ε2": 19}, "interband_ε2": {"0.5 eV": 16, "0.75 eV": 20, "1 eV": 25, "1.25 eV": 39, "1.5 eV": 50, "2 eV": 17, "3 eV": 5.7, "5 eV": 8.3}, "plasmonic_quality_−ε1/ε2_at_633_nm": 0.66, "colour_CIELAB": {"L*": 82, "a*": 0, "b*": 19, "C*": 19}, "sunlight_absorbed_by_an_opaque_piece_percent": 42, "daylight_through_a_10_nm_film_percent": 34, "width_of_hyperbolic_range_eV": null, "absorption_of_a_small_sphere_in_water_um2_per_um3": {"400 to 700 nm": 26, "700 to 1350 nm": 3.2}, "mean_interband_ε2_from_800_to_2500_nm": 30}, "structure": {"cell": {"a": 2.975, "c": 4.195}, "sites": [["Ti", "1a", 0, 0, 0], ["V", "1d", 0.5, 0.5, 0.5], ["N", "1b", 0, 0, 0.5], ["N", "1c", 0.5, 0.5, 0]], "relaxed_in": "r²SCAN", "starting_structure": "an ordered model of a disordered alloy, made by putting other elements into a structure from the Materials Project or the Crystallography Open Database and relaxing it with the learned potential PET-OMat"}, "ground_state": {"method": "r²SCAN", "program": "dft", "energy_above_hull_meV_per_atom": 25, "magnetic_order": "antiferromagnetic"}, "notes_on_the_results": {"notes": ["The free electrons' plasma energy is 3.07 eV (3.6 across c and 1.4 along c). The plasmon is given for light polarised across c, where the crystal conducts best. That polarisation's ε₁ first rises through zero at 0.60 eV, but with an ε₂ of 27 that is too damped to count as a plasmon. The lowest zero that is sharp, or has little loss, is the plasmon at 12.26 eV.", "Up to 8 eV, the mean ε₂ of the transitions between bands has local peaks of 54 at 1.4 eV and 9.4 at 6.2 eV. For light polarised across c, the ε₂ of the transitions between bands is already over 1 at 0.3 eV, the lowest energy that is looked at, so no onset is given. A clear window, in which it stays under 1 just above the plasmon, is looked for only where the plasmon lies under 5 eV.", "At 633 nm, by axis, ε is −9.2 + 17i across c and −20 + 25i along c. Depending on the polarisation, it reflects 64% across c and 74% along c, a contrast of 11 points by the unrounded values.", "Between 0.5 and 5 eV, a small sphere of it in water absorbs with its most prominent peak at 2.84 eV, where its cross-section for each volume is 40 μm² per μm³ and ε is −1.3 + 4.7i for the polarisation that absorbs most. The sphere's plasmon needs ε₁ near −3.5 and a small ε₂.", "From 0.3 eV, the lowest energy that is looked at, to 0.53 eV the crystal is hyperbolic: ε₁ is negative for one polarisation and positive for another, and in both larger in size than ε₂. The loss matters least at 0.36 eV, where ε is −52 + 55i across c and 23 + 8.2i along c. Its upper end is set by the negative ε₁, and just beyond it ε is −18 + 19i across c.", "The order of its spins splits polarisations that the structure makes alike, so its contrast between polarisations and any hyperbolic range may owe something to that order, and aren't given as values.", "The remaining notes are on the crystal's structure and ground state.", "In its magnetic order, a distortion strains the crystal by up to 0.3%, which is averaged out in the structure that is given."]}, "run_times": {"this_property": ["r²SCAN single point with independent-particle optics (8 atoms, 1,152 k-points, 47 empty bands, spin-polarised): 4.3 min on 16 vCPUs (AMD EPYC)."]}}